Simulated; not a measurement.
{"formula": "PbAs2O6", "space_group": "P-31m", "property": "point defect", "of": {"defect": "F on O's site"}, "method": {"name": "r²SCAN supercell at one k-point, searched from several starting structures in PBEsol, corrected for its size, and set against HSE06's band edges", "program": "VASP 6.6.1, with our DFT code for the band edges and the permittivity, and pydefect 0.10.1 for the correction"}, "notes": ["Charges from +1 to −1 were calculated, in a supercell of 72 atoms whose images lie 9.8 Å apart. There, at one mean-value k-point, away from Γ, VASP relaxed ten defect structures with PBEsol, and then, with r²SCAN, the best at each charge that the defect held. A relaxation stops, often at its first step in the second functional, once it is predicted to gain under 4 meV more in the first or 8 meV in the second, and that gain is counted. One that runs out of steps may have up to 50 meV left. The size correction (after Kumagai and Oba) uses a static permittivity of 15 to 26 by axis.", "Only the nearest neighbours are listed, so longer bonds may be left out. In such a compound of Pb, HSE06's gap may be too wide as well as too narrow, and the levels' depths err with it. The edges' error also passes into the formation energies of charged states, and of those with a shallow or localised carrier.", "The remaining notes are on the crystal's structure and ground state.", "The gap in r²SCAN is typically 20 to 30% too narrow, by our tests.", "With spin–orbit coupling a gap in r²SCAN is usually too narrow, so it needn't be nearer the real one than the gap without."], "structure": {"cell": {"a": 4.889, "c": 5.528}, "sites": [["Pb", "1a", 0, 0, 0], ["As", "2d", "1/3", "2/3", 0.5], ["O", "6k", 0.3841, 0, 0.3127]], "relaxed_in": "r²SCAN", "starting_structure": "a calculated one from the Materials Project"}, "values": {"host_band_gap_eV": 3.86, "stable_charges": [1, -1], "transition_levels": [{"charges": "+1/-1", "above_valence_band_eV": 2.77, "below_conduction_band_eV": 1.09}], "formation_energy_with_fermi_level_at_valence_band_top_eV": {"+1": -1.02, "0": 2.01, "-1": 4.51}, "formation_energy_with_fermi_level_in_mid_gap_eV": 0.91, "growth_for_these_energies": {"favours_the_defect": "most", "chemical_potentials_from_elements_at_0_K_eV": {"F": -2.6, "O": -1.24}, "in_equilibrium_with": ["solid PbF₂ from the Materials Project", "solid AsOF from Alexandria"]}, "capture_of_a_carrier": {"charge_before": -1, "captures": "hole", "zero_phonon_line_eV": 2.5, "relaxation_energy_eV": 1.46, "mean_phonon_energy_meV": 54, "huang_rhys_factor": 27.1, "classical_barrier_to_nonradiative_capture_eV": 0.19, "emission_peak_if_radiative_eV": 1.04, "emission_width_at_300_K_eV": 0.75}}, "ground_state": {"method": "r²SCAN", "program": "our DFT code", "energy_above_hull_meV_per_atom": 0, "magnetic_order": "none"}, "notes_on_the_results": {"notes": ["Aligned by the mean electrostatic potential, HSE06's valence-band top lies 0.49 eV below r²SCAN's, and its conduction-band bottom 0.39 eV above r²SCAN's, whose gap is 2.99 eV with the supercell's settings. These values leave out spin–orbit coupling, which narrows the ground state's gap by 0.17 eV. Unless it is said below, a deep level stays put while those edges move, so its depth changes by that edge's shift.", "The level (+1/−1) takes more than one electron at once (negative U), and there the charge 0 lies 0.27 eV higher.", "At a charge of +1, it has 2 As at 2.04 Å, 1 O at 2.37 Å and 1 Pb at 2.62 Å, where O had 2 As at 1.84 Å, 1 O at 2.36 Å and 1 Pb at 2.55 Å. At a charge of −1, it has 2 As at 1.92 to 2.46 Å and 1 Pb at 2.46 Å, where O had 2 As at 1.84 Å and 1 Pb at 2.55 Å, and lies 0.6 Å off the site.", "At a charge of −1 the defect can capture a hole from the valence-band top, which frees 2.50 eV. The atoms then move, by 5.3 amu^½ Å in mass-weighted distance, and give 1.46 eV to phonons, so the emission peaks at 1.04 eV. Of that relaxation, 0.36 eV is the correction for the cell's size, mostly for the ions' polarisation beyond it. The motion and its forces are only those within the cell. By the forces that set off that motion, the phonons' mean energy is 54 meV, and so the Huang–Rhys factor is 27. That makes the band 0.66 eV wide at half its height in the cold, and 0.75 eV at 300 K. The two states' parabolas cross 0.19 eV up, which is the classical barrier to capture without light. Any error in HSE06's gap passes into these energies. This capture is at the level (0/−1), 2.50 eV above the valence-band top and 1.36 eV below the conduction-band bottom. That isn't among the levels above, since the state at a charge of 0 misses being stable by 0.27 eV where it comes nearest. In that state, with one unpaired electron and 64% of the atoms' spin on one As and two O, it has 2 As at 1.92 to 2.37 Å and 1 Pb at 2.52 Å, where O had 2 As at 1.84 Å and 1 Pb at 2.55 Å, and lies 0.4 Å off the site. Stiff modes rule the phonons' mean energy, so the Huang–Rhys factor is a lower bound. In our tests in GaN, this method's emission peaks were 0.15 to 0.9 eV too low.", "F₂ and O₂ are taken as no richer than at 1000 K and 1 bar, and all else is at 0 K. With the Fermi level less than 1.02 eV above the valence-band top its energy is below zero, so it would form until it had pushed the Fermi level back."], "on_the_method": {"known_error": "Twenty donors' levels were 0.15 eV from measured ones on average, but the seven deeper than 0.1 eV were 0.4 off and the worst 1.4; formation energies were 0.5 eV off for Schottky and Frenkel pairs, nearly all in halides, and a like calculation of neutral oxygen vacancies was 0.8 eV off."}}, "run_times": {"this_property": ["Our DFT code, r²SCAN single point (9 atoms, 81 k-points): 6 s on 4 vCPUs (Intel Xeon).", "Our DFT code, HSE06 single point with band energies (9 atoms, 4×4×4 k-mesh, bands at 1 k-point): 9 s on 16 vCPUs (Intel Xeon).", "Our DFT code, r²SCAN single point with band energies (9 atoms, 6×6×6 k-mesh, bands at 4 k-points): 6 s on 4 vCPUs (Intel Xeon).", "Our DFT code, r²SCAN DFPT Γ-point phonons, permittivity and Born charges with their ground state (9 atoms, 81 k-points, further k-points of its own for the field's response): 8 s on 16 vCPUs (AMD EPYC).", "pydefect, finite-size charge corrections, 10 runs: 3 to 4 s each on 4 vCPUs (Intel Xeon), summing to 33 s.", "Its runs, timed or not, include those on the perfect crystal, and any on an element, but not those behind its hull of competing phases."]}}